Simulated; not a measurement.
{"series": "The ions of MF2Cl3, in the gas", "what_changes": "the central atom, M", "about": "These values are gathered from the members' own records, and the series may have further members that aren't given here. A pair of members is compared in the methods that have both. The methods disagree on it if two put it in opposite orders, each by more than any stated margin, and it's otherwise too close to tell if one is within that margin. Signs are counted likewise. A percentage is null where the mean size is within the margin. Agreement between methods doesn't show that they're right.", "quantities": [{"quantity": "the vertical ionisation energy, in eV", "methods_and_checks": ["Single points in PySCF, in a triple-zeta basis with diffuse functions (quadruple zeta for CCSD(T)), on ωB97X-D3(BJ) structures, with a shared spin–orbit shift and, unless the value is vertical, zero-point energy. A member may never have been made. The check that follows covers only the members that are marked as within it. On 24 measured vertical ionisation energies of transition metals' compounds (d⁰ and d¹⁰ halides and oxides, metallocenes and two carbonyls), ωB97M-V is off by a mean of 0.22 eV (2.3%), which passes the limit of 5% that was set beforehand, as do its trends."], "members": [{"member": "NbF2Cl3", "ωB97M-V": 12.37, "PBE0-D3(BJ)": 11.99, "r²SCAN-D4": 11.6, "B2GP-PLYP-D3(BJ)": 12.29, "CCSD(T)": 12.35}, {"member": "TaF2Cl3", "ωB97M-V": 12.46, "PBE0-D3(BJ)": 12.01, "r²SCAN-D4": 11.61, "B2GP-PLYP-D3(BJ)": 12.41, "CCSD(T)": 12.48}, {"member": "MoF2Cl3", "note": "ωB97M-V is 0.41 eV from CCSD(T) for this value, so the main value is unsure. CCSD(T) is unsure, since its triples move it by 0.76 eV for this value.", "ωB97M-V": 10.07, "PBE0-D3(BJ)": 9.76, "r²SCAN-D4": 9.33, "B2GP-PLYP-D3(BJ)": 9.38, "CCSD(T)": 9.66}, {"member": "WF2Cl3", "ωB97M-V": 9.38, "PBE0-D3(BJ)": 9.1, "r²SCAN-D4": 8.79, "B2GP-PLYP-D3(BJ)": 8.92, "CCSD(T)": 9.1}], "agreement": {"margin": 0.05, "all methods": {"on_each_member's_sign": {"agree": 4, "disagree": 0}, "on_each_pair's_order": {"agree": 5, "disagree": 0, "too_close_to_tell": 1}}, "PBE0-D3(BJ) against ωB97M-V": {"on_each_member's_sign": {"agree": 4, "disagree": 0}, "on_each_pair's_order": {"agree": 5, "disagree": 0, "too_close_to_tell": 1}, "mean_difference": -0.355, "mean_absolute_difference_as_percent_of_the_mean_size": 3.2, "mean_absolute_difference_in_changes_between_members_as_percent_of_their_mean_size": 5.0}, "r²SCAN-D4 against ωB97M-V": {"on_each_member's_sign": {"agree": 4, "disagree": 0}, "on_each_pair's_order": {"agree": 5, "disagree": 0, "too_close_to_tell": 1}, "mean_difference": -0.738, "mean_absolute_difference_as_percent_of_the_mean_size": 6.7, "mean_absolute_difference_in_changes_between_members_as_percent_of_their_mean_size": 7.0}, "B2GP-PLYP-D3(BJ) against ωB97M-V": {"on_each_member's_sign": {"agree": 4, "disagree": 0}, "on_each_pair's_order": {"agree": 6, "disagree": 0}, "mean_difference": -0.32, "mean_absolute_difference_as_percent_of_the_mean_size": 2.9, "mean_absolute_difference_in_changes_between_members_as_percent_of_their_mean_size": 19.9}, "CCSD(T) against ωB97M-V": {"on_each_member's_sign": {"agree": 4, "disagree": 0}, "on_each_pair's_order": {"agree": 6, "disagree": 0}, "mean_difference": -0.173, "mean_absolute_difference_as_percent_of_the_mean_size": 1.6, "mean_absolute_difference_in_changes_between_members_as_percent_of_their_mean_size": 13.4}}}, {"quantity": "the adiabatic ionisation energy, in eV", "methods_and_checks": ["Single points in PySCF, in a triple-zeta basis with diffuse functions (quadruple zeta for CCSD(T)), on ωB97X-D3(BJ) structures, with a shared spin–orbit shift and, unless the value is vertical, zero-point energy. A member may never have been made. Each ion has the lowest form that any start reached. Other isomers weren't searched for, and may lie lower. The check that follows covers only the members that are marked as within it. On 23 measured adiabatic ionisation energies of transition metals' compounds (small oxides, carbonyls, Cp compounds and three monofluorides), ωB97M-V is off by a mean of 0.22 eV (2.9%), which passes the limit of 5% that was set beforehand, as do its trends."], "members": [{"member": "NbF2Cl3", "ωB97M-V": 10.67, "PBE0-D3(BJ)": 10.5, "r²SCAN-D4": 10.49, "B2GP-PLYP-D3(BJ)": 10.66, "CCSD(T)": 10.74}, {"member": "TaF2Cl3", "ωB97M-V": 10.72, "PBE0-D3(BJ)": 10.54, "r²SCAN-D4": 10.51, "B2GP-PLYP-D3(BJ)": 10.7, "CCSD(T)": 10.79}, {"member": "MoF2Cl3", "ωB97M-V": 9.57, "PBE0-D3(BJ)": 9.35, "r²SCAN-D4": 9.04, "B2GP-PLYP-D3(BJ)": 9.12, "CCSD(T)": 9.34}, {"member": "WF2Cl3", "ωB97M-V": 8.81, "PBE0-D3(BJ)": 8.61, "r²SCAN-D4": 8.36, "B2GP-PLYP-D3(BJ)": 8.5, "CCSD(T)": 8.68}], "agreement": {"margin": 0.05, "all methods": {"on_each_member's_sign": {"agree": 4, "disagree": 0}, "on_each_pair's_order": {"agree": 5, "disagree": 0, "too_close_to_tell": 1}}, "PBE0-D3(BJ) against ωB97M-V": {"on_each_member's_sign": {"agree": 4, "disagree": 0}, "on_each_pair's_order": {"agree": 5, "disagree": 0, "too_close_to_tell": 1}, "mean_difference": -0.193, "mean_absolute_difference_as_percent_of_the_mean_size": 1.9, "mean_absolute_difference_in_changes_between_members_as_percent_of_their_mean_size": 2.5}, "r²SCAN-D4 against ωB97M-V": {"on_each_member's_sign": {"agree": 4, "disagree": 0}, "on_each_pair's_order": {"agree": 5, "disagree": 0, "too_close_to_tell": 1}, "mean_difference": -0.343, "mean_absolute_difference_as_percent_of_the_mean_size": 3.4, "mean_absolute_difference_in_changes_between_members_as_percent_of_their_mean_size": 18.9}, "B2GP-PLYP-D3(BJ) against ωB97M-V": {"on_each_member's_sign": {"agree": 4, "disagree": 0}, "on_each_pair's_order": {"agree": 5, "disagree": 0, "too_close_to_tell": 1}, "mean_difference": -0.198, "mean_absolute_difference_as_percent_of_the_mean_size": 2.0, "mean_absolute_difference_in_changes_between_members_as_percent_of_their_mean_size": 23.6}, "CCSD(T) against ωB97M-V": {"on_each_member's_sign": {"agree": 4, "disagree": 0}, "on_each_pair's_order": {"agree": 5, "disagree": 0, "too_close_to_tell": 1}, "mean_difference": -0.055, "mean_absolute_difference_as_percent_of_the_mean_size": 1.3, "mean_absolute_difference_in_changes_between_members_as_percent_of_their_mean_size": 16.1}}}, {"quantity": "the adiabatic electron affinity, in eV", "methods_and_checks": ["Single points in PySCF, in a triple-zeta basis with diffuse functions (quadruple zeta for CCSD(T)), on ωB97X-D3(BJ) structures, with a shared spin–orbit shift and, unless the value is vertical, zero-point energy. A member may never have been made. Each ion has the lowest form that any start reached. Other isomers weren't searched for, and may lie lower. The check that follows covers only the members that are marked as within it. On 36 measured adiabatic electron affinities of transition metals' compounds (mostly oxides and carbonyls, with only two halides), ωB97M-V is off by a mean of 0.20 eV (9.8%), which passes the limit of 12% that was set beforehand, as do its trends."], "members": [{"member": "NbF2Cl3", "ωB97M-V": 3.23, "PBE0-D3(BJ)": 3.01, "r²SCAN-D4": 2.77, "B2GP-PLYP-D3(BJ)": 2.96, "CCSD(T)": 3.08}, {"member": "TaF2Cl3", "ωB97M-V": 2.44, "PBE0-D3(BJ)": 2.25, "r²SCAN-D4": 2.07, "B2GP-PLYP-D3(BJ)": 2.23, "CCSD(T)": 2.34}, {"member": "MoF2Cl3", "ωB97M-V": 4.13, "PBE0-D3(BJ)": 3.87, "r²SCAN-D4": 3.61, "B2GP-PLYP-D3(BJ)": 3.84, "CCSD(T)": 4.01}, {"member": "WF2Cl3", "ωB97M-V": 3.2, "PBE0-D3(BJ)": 2.96, "r²SCAN-D4": 2.75, "B2GP-PLYP-D3(BJ)": 2.98, "CCSD(T)": 3.13}], "agreement": {"margin": 0.05, "all methods": {"on_each_member's_sign": {"agree": 4, "disagree": 0}, "on_each_pair's_order": {"agree": 5, "disagree": 0, "too_close_to_tell": 1}}, "PBE0-D3(BJ) against ωB97M-V": {"on_each_member's_sign": {"agree": 4, "disagree": 0}, "on_each_pair's_order": {"agree": 5, "disagree": 0, "too_close_to_tell": 1}, "mean_difference": -0.228, "mean_absolute_difference_as_percent_of_the_mean_size": 7.0, "mean_absolute_difference_in_changes_between_members_as_percent_of_their_mean_size": 4.5}, "r²SCAN-D4 against ωB97M-V": {"on_each_member's_sign": {"agree": 4, "disagree": 0}, "on_each_pair's_order": {"agree": 5, "disagree": 0, "too_close_to_tell": 1}, "mean_difference": -0.45, "mean_absolute_difference_as_percent_of_the_mean_size": 13.8, "mean_absolute_difference_in_changes_between_members_as_percent_of_their_mean_size": 9.0}, "B2GP-PLYP-D3(BJ) against ωB97M-V": {"on_each_member's_sign": {"agree": 4, "disagree": 0}, "on_each_pair's_order": {"agree": 5, "disagree": 0, "too_close_to_tell": 1}, "mean_difference": -0.248, "mean_absolute_difference_as_percent_of_the_mean_size": 7.6, "mean_absolute_difference_in_changes_between_members_as_percent_of_their_mean_size": 5.7}, "CCSD(T) against ωB97M-V": {"on_each_member's_sign": {"agree": 4, "disagree": 0}, "on_each_pair's_order": {"agree": 5, "disagree": 0, "too_close_to_tell": 1}, "mean_difference": -0.11, "mean_absolute_difference_as_percent_of_the_mean_size": 3.4, "mean_absolute_difference_in_changes_between_members_as_percent_of_their_mean_size": 5.1}}}, {"quantity": "the peak of the total cross section for ionisation by electrons, in Å²", "methods_and_checks": ["The binary-encounter-Bethe (BEB) model, on PySCF's Hartree–Fock orbitals with its threshold moved to DFT's ionisation energy, or on G₀W₀'s levels from ωB97X-D3(BJ). Both have core potentials beyond Ne. On 1 measured peak cross section of a transition metal's compound, BEB on Hartree–Fock's levels is off by 0.30 Å² (2.0%), but that is too few to judge."], "members": [{"member": "NbF2Cl3", "BEB on Hartree–Fock's levels": 13.5, "BEB on G₀W₀'s levels": 15.8}, {"member": "TaF2Cl3", "BEB on Hartree–Fock's levels": 13.5, "BEB on G₀W₀'s levels": 15.6}, {"member": "MoF2Cl3", "BEB on Hartree–Fock's levels": 13.8, "BEB on G₀W₀'s levels": 16.5}, {"member": "WF2Cl3", "BEB on Hartree–Fock's levels": 13.9, "BEB on G₀W₀'s levels": 16.5}], "agreement": {"BEB on G₀W₀'s levels against BEB on Hartree–Fock's levels": {"on_each_member's_sign": {"agree": 4, "disagree": 0}, "on_each_pair's_order": {"agree": 4, "disagree": 0, "too_close_to_tell": 2}, "mean_difference": 2.42, "mean_absolute_difference_as_percent_of_the_mean_size": 17.7, "mean_absolute_difference_in_changes_between_members_as_percent_of_their_mean_size": 140.0}}}, {"quantity": "the mean static electronic polarisability, in Å³", "methods_and_checks": ["ωB97M-V without its VV10 term, in PySCF, with all electrons in x2c-TZVPPall and diffuse functions. The polarisability is the electronic part alone, from the dipole in small static fields. The check that follows covers only the members that are marked as within it. On 16 measured polarisabilities (of hydrides, halides, three metallocenes and OsO4), ωB97M-V is off by a mean of 0.31 Å³ (3.6%), which passes the limit of 6% that was set beforehand, as do its trends."], "members": [{"member": "NbF2Cl3", "ωB97M-V": 13.0}, {"member": "TaF2Cl3", "ωB97M-V": 12.6}, {"member": "MoF2Cl3", "ωB97M-V": 13.6}, {"member": "WF2Cl3", "ωB97M-V": 13.2}]}]}